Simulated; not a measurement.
{"fragment": "Al(CH3CH(CH2)CH3)2(N(CH3)2)", "formula": "AlC10H24N", "abbreviations": {"CH3CH(CH2)CH3": "isobutyl, C4H9"}, "face": "Al₃Ti(110)", "about": "Part of a network of reactions for the thermal atomic layer deposition of Al3Ti on itself. The slab was cut from the crystal at rev-vdW-DF2's lattice (a = 3.833, c = 8.610 Å), and is 8.1 Å thick, with its lowest 57% of atoms held and Al outermost. In rev-vdW-DF2 it had the lowest surface energy of 23 endings of 9 low-index faces that aren't polar, each in its smallest cell, at chemical potentials midway between those of the film's equilibria with its two neighbouring solids. In rev-vdW-DF2's tests of this slab with Cl, CO and an adatom, a finer k-mesh than the energies' moved an energy of adsorption by up to 0.03 eV (1.9%), a wider cell (where the site was the same) by 0.007 eV (0.5%), and more held layers by 0.07 eV (4.5%), where the percentages are of those energies' mean size.", "method": "Plane-wave PAW DFT. rev-vdW-DF2 made the structures and vibrations, from starts that learned potentials proposed, and r²SCAN+rVV10, optB88-vdW and RPBE are single points on those structures. optB88-vdW is close kin to rev-vdW-DF2, so their agreement shows little, and RPBE has no dispersion, so it binds large fragments too weakly. A star marks what is adsorbed. Each fragment is alone in its cell on a clean face, where a film that grows is crowded and rough. Energies are electronic, with no zero-point energy unless they say so. The slab is Al88Ti24, with its lowest 64 atoms held, in a cell of 1.87 nm² by 27.5 Å, with a dipole correction. Its k-mesh is 2×2 shifted for structures and 2×2 shifted for energies, which are extrapolated from a Gaussian smearing of 0.2 eV. Each energy had a search for lower electronic states. rev-vdW-DF2's also tested for a magnet, and the other methods have spin only where it found one. Free molecules and solids were relaxed in rev-vdW-DF2 too, in cells and meshes of their own, and each method has one cutoff for them and the slab. Atoms count as bonded within 1.22 times the sum of their covalent radii plus 0.1 Å, and hollows of different stacking aren't told apart. Wavenumbers are with the slab held still, so by the reduced mass the stretch of a bond to one of its atoms is too low, by up to about half where that atom is much the lighter.", "search": "The learned potential PET-MAD relaxed 112 starts, which were made by docking it at random sites. It then tried 96 changes to the lowest. Another learned potential relaxed 144 more starts. DFT relaxed 4 of the proposed structures.", "known_errors": ["Against 9 binding energies of H, O and small molecules on Ru, Rh and Ir, derived from measurements, the mean absolute error was 0.33 eV (29% of the mean size) in rev-vdW-DF2, 0.49 (43%) in r²SCAN+rVV10, 0.33 (29%) in optB88-vdW and 0.29 (25%) in RPBE. In rev-vdW-DF2, all of them were too strong. RPBE's error is mostly that of NH₃ and two alkanes, which it binds too weakly or not at all. In rev-vdW-DF2, 7 differences between them of over 0.2 eV (0.61 on average) were 25% off, and 100% had the right sign. So rev-vdW-DF2 missed our pass mark (0.2 eV and 25%, with differences under 50% off and 85% right in sign). Trends between faces are barely tested. No measured case had a halogen, a precursor or a large ligand, or was on Mo or a compound.", "In all 26 whole reactions that were checked against tabulated enthalpies (of metal halides, carbonyls and RuO₄), all four methods put the way from the gaseous precursor to the film too far uphill, by a mean 1.6 to 1.9 eV a molecule (47% to 57% of the mean size). Their spread doesn't show this error, and how it's shared among the steps is unknown.", "A random 75 early fragments were searched again, about three times as hard and from another seed. In rev-vdW-DF2 that found a state over 0.1 eV lower (3% of a mean formation energy) in 6 of them, by at most 0.8 eV. The larger ones among them had had about 50 to 65 starts on PET-MAD, where later ones have 112."], "first_starts_that_became_something_else_on_PET-MAD": {"Al(CH3CH(CH2)CH3)(N(CH3)2)* + CH3CH(CH2)CH3*": 12, "Al(N(CH3)2)* + 2 CH3CH(CH2)CH3*": 1}, "adsorption_energy_eV": {"reaction": "Al(CH3CH(CH2)CH3)2(N(CH3)2)(g) → Al(CH3CH(CH2)CH3)2(N(CH3)2)*", "rev-vdW-DF2": -1.87, "r²SCAN+rVV10": -1.96, "optB88-vdW": -1.96, "RPBE": -0.22, "range": "1.74 eV, 116% of their mean size (0.09 eV without RPBE)", "signs": "agree"}, "formation_energy_eV": {"reaction": "Al(solid) + 10 CH4(g) + NH3(g) → Al(CH3CH(CH2)CH3)2(N(CH3)2)* + 9.5 H2(g)", "rev-vdW-DF2": 4.85, "r²SCAN+rVV10": 5.67, "optB88-vdW": 4.5, "RPBE": 8.27, "range": "3.77 eV, 65% of their mean size (1.17 eV without RPBE)", "signs": "agree"}, "desorption": {"about": "Whole, by detailed balance with an ideal gas, assuming that every collision sticks with no barrier, on 15 sites a nm². It may react sooner. The adsorbate's atoms vibrate harmonically on a rigid slab, with imaginary modes and those under 50 cm⁻¹ raised to that, which understates the entropy of what is loosely bound.", "°C": [200, 300, 400], "rev-vdW-DF2_zero_point_change_on_adsorbing_eV": 0.01, "free_energy_of_adsorption_at_10_Pa_eV": {"rev-vdW-DF2": [-0.34, -0.03, 0.28], "r²SCAN+rVV10": [-0.42, -0.11, 0.2], "optB88-vdW": [-0.42, -0.11, 0.2]}, "log10_rate_constant_per_s": {"rev-vdW-DF2": [0.2, 3.5, 5.8], "r²SCAN+rVV10": [-0.7, 2.7, 5.2], "optB88-vdW": [-0.7, 2.7, 5.2], "range": [0.9, 0.8, 0.6]}, "unbound_at_this_structure_or_too_weakly_bound_for_a_rate_in": ["RPBE"]}, "in_rev-vdW-DF2": {"bonded": "Al to 1 Al; N to 1 Al", "bonds_to_the_slab_Å": {"Al1–Al(s)": [2.95], "N32–Al(s)": [2.0]}, "own_bonds_Å": {"Al1–C2": 2.02, "C2–C5": 1.54, "C5–C7": 1.53, "C5–C11": 1.53, "Al1–C15": 2.02, "C15–C18": 1.53, "C18–C20": 1.53, "C18–C24": 1.53, "Al1–N32": 2.02, "C28–N32": 1.48, "N32–C33": 1.48}, "bader_charge_e": -0.57, "bader_charges_e": {"Al1": 1.92, "C2": -0.67, "C5": 0.09, "C7": 0.02, "C11": 0.02, "C15": -0.66, "C18": 0.07, "C20": 0.02, "C24": 0.02, "C28": 0.29, "N32": -1.5, "C33": 0.29}, "work_function_eV": {"clean": 4.31, "with_it": 4.04}, "largest_move_of_a_slab_atom_Å": 0.19, "wavenumbers_cm-1": "30 40 47 54 64 68 83 91 98 107 129 157 187 200 209 219 240 249 254 269 274 286 292 302 336 345 369 382 404 417 454 478 563 615 622 642 806 809 880 883 897 925 931 940 942 991 995 1018 1047 1054 1073 1090 1135 1145 1147 1158 1161 1188 1193 1200 1255 1291 1306 1308 1343 1344 1359 1361 1373 1382 1383 1410 1419 1421 1428 1431 1437 1438 1441 1443 1444 1448 1452 1457 2667 2844 2858 2885 2886 2896 2910 2917 2917 2923 2923 2933 2939 2960 2970 2979 2984 2986 2989 2990 2991 2993 2995 3001", "poses_and_their_eV_above_it_on_the_structures_mesh": [["Al to 1 Al; N to 1 Al", 0.0], ["Al to 2 Al; N to 1 Al", 0.04], ["Al to 2 Al and 1 Ti; C to 1 Al; N to 1 Al", 0.06]], "structure_Å": "Al1 0.00 0.00 2.06; C2 -1.22 1.44 2.77; H3 -2.13 1.42 2.13; H4 -0.78 2.44 2.59; C5 -1.67 1.39 4.25; H6 -2.12 0.41 4.44; C7 -2.74 2.46 4.51; H8 -2.33 3.47 4.33; H9 -3.10 2.42 5.56; H10 -3.60 2.33 3.85; C11 -0.50 1.57 5.22; H12 0.27 0.78 5.08; H13 -0.01 2.55 5.07; H14 -0.83 1.52 6.26; C15 -0.03 -1.77 3.05; H16 0.89 -2.33 2.79; H17 0.12 -1.46 4.11; C18 -1.20 -2.75 3.01; H19 -1.39 -3.06 1.94; C20 -0.89 -4.05 3.75; H21 -1.73 -4.77 3.67; H22 -0.71 -3.85 4.81; H23 0.01 -4.53 3.33; C24 -2.52 -2.14 3.48; H25 -2.79 -1.24 2.91; H26 -2.45 -1.86 4.55; H27 -3.35 -2.86 3.38; C28 2.15 1.94 2.75; H29 3.19 2.27 2.58; H30 1.96 1.92 3.84; H31 1.49 2.69 2.29; N32 1.93 0.60 2.16; C33 2.84 -0.35 2.84; H34 3.89 -0.01 2.76; H35 2.59 -0.43 3.92; H36 2.77 -1.35 2.40; Al(s) 2.17 0.70 0.18"}, "run_times": ["a search for a fragment's poses with the learned potential PET-MAD (148 atoms): 1,116 s on 16 vCPUs (Intel Xeon).", "relaxations with a learned potential, and not DFT (148 atoms): 39 s on one shared H100.", "rev-vdW-DF2 relaxation of a slab, 5 runs (112 to 148 atoms): 39 to 533 s each on 16 vCPUs (AMD EPYC, Intel Xeon).", "rev-vdW-DF2 single point on a slab, with a search for lower electronic states, 4 runs (112 to 148 atoms): 21 to 500 s each on 16 vCPUs (AMD EPYC, Intel Xeon).", "r²SCAN+rVV10 single point on a slab, with a search for lower electronic states, 2 runs (112 to 148 atoms): 111 to 121 s each on 16 vCPUs (AMD EPYC).", "optB88-vdW single point on a slab, with a search for lower electronic states, 2 runs (112 to 148 atoms): 41 to 44 s each on 16 vCPUs (AMD EPYC).", "RPBE single point on a slab, with a search for lower electronic states, 2 runs (112 to 148 atoms): 27 to 32 s each on 16 vCPUs (AMD EPYC).", "rev-vdW-DF2 force constants of an adsorbate by finite differences in the DFT code, 6 runs (148 atoms): 815 to 3,250 s each on 16 vCPUs (AMD EPYC, Intel Xeon)."]}